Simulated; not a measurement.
{"formula": "Pd6SnSb", "space_group": "P4/mmm", "property": "orbital make-up of the electronic states", "method": {"name": "r²SCAN, with Löwdin's projections of the states", "program": "our DFT code", "known_error": "In our tests on 61 crystals, our DFT code and VASP agreed within 0.05 eV on a centre and 1 point on a share nine times in ten, but another choice of orbitals often changes a share by 10 to 60% of itself, and typically moves a centre by 0.1 eV, or by 0.3 for an early metal's d and 0.7 for a metal's p."}, "notes": ["Our DFT code projects the states on free atoms' orbitals, made orthogonal by Löwdin's method, and our own script averages over energy, so counts and shares are approximate.", "A shell's centre is the mean energy of the middle 80% of its filled states, over all its element's atoms, and its marks are the means around their 10% and 90% points. Its count includes its share of the bonds, so a formally empty shell has one too.", "Energies are from the Fermi level, and states are counted down to −12 eV, or −17 for Sn 5s, Sn 5p, Sb 5s and Sb 5p. A shell may have gaps between its marks, so its centre is a mean and needn't be a level. Weight in a distant band can pull a mark far out, and the centre too.", "Densities of states are of both spins, and are converged to about 5%, except beside narrow peaks and in dips. Those at the Fermi level are averaged over about 0.1 eV, so beside a steep edge they take in its tail.", "The rest of the states lies in shells that aren't named, such as most elements' outer s, or in no orbital, as between the atoms. Most metals' empty p shells aren't projected on, so their neighbours' counts and shares take in part of that weight.", "These states are calculated without spin–orbit coupling, which would split Sb 5p and Sn 5p."], "structure": {"cell": {"a": 5.677, "c": 4.002}, "sites": [["Pd", "2e", 0, 0.5, 0.5], ["Pd", "4j", 0.2488, 0.2488, 0], ["Sn", "1b", 0, 0, 0.5], ["Sb", "1d", 0.5, 0.5, 0.5]], "relaxed_in": "r²SCAN", "starting_structure": "a calculated one from the Alexandria database"}, "values": {"filled_shells": {"Pd 4d": {"electrons_per_atom": 9.4, "centre_eV": -3.15, "lower_mark_eV": -5.2, "upper_mark_eV": -1.4}, "Sn 5s": {"electrons_per_atom": 1.4, "centre_eV": -8.04, "lower_mark_eV": -9.6, "upper_mark_eV": -1.4}, "Sn 5p": {"electrons_per_atom": 2.4, "centre_eV": -4.62, "lower_mark_eV": -6.4, "upper_mark_eV": -1.8}, "Sb 5s": {"electrons_per_atom": 1.6, "centre_eV": -10.15, "lower_mark_eV": -11.7, "upper_mark_eV": -2.0}, "Sb 5p": {"electrons_per_atom": 3.0, "centre_eV": -5.06, "lower_mark_eV": -6.5, "upper_mark_eV": -1.4}}, "states_at_the_fermi_level_per_eV_per_atom": 0.45, "mean_states_per_eV_per_atom_in_ranges_from_the_fermi_level": {"−1.5 to 0 eV": 0.62, "−0.3 to 0 eV": 0.29, "0 to 0.3 eV": 0.53, "0 to 1.5 eV": 0.45}, "shares_at_the_fermi_level_percent": {"Pd 4d": 52, "Sb 5p": 22, "Sn 5p": 8, "Sb 5s": 2, "Sn 5s": 1, "the rest": 16}, "states_at_the_fermi_level_per_eV_per_atom_of_its_element": {"Pd 4d": 0.31, "Sn 5s": 0.045, "Sn 5p": 0.28, "Sb 5s": 0.058, "Sb 5p": 0.78}}, "ground_state": {"method": "r²SCAN", "program": "our DFT code", "energy_above_hull_meV_per_atom": 31, "magnetic_order": "none"}, "notes_on_the_results": {"notes": ["Within 1.5 eV of the Fermi level the density of states, per eV and atom and averaged over about 0.1 eV, is highest (1.31) at the lower end of that range. Within 1.5 eV of the Fermi level it is lowest (0.10) at −0.45 eV."]}, "run_times": {"this_property": ["Our DFT code, r²SCAN single point with density of states (8 atoms, 324 k-points, 2,304-point k-mesh for the density of states): 14 s on 16 vCPUs (AMD EPYC)."]}}